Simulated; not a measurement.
{"formula": "Ba2Ni3As4", "space_group": "Fmmm", "property": "optical response and colour of a metal", "method": {"name": "r²SCAN", "program": "dft", "known_error": "In our tests on 21 metals, its reflectance near 633 nm missed the measured one by 4 percentage points in the median, but by 19 to 28 in copper, TiN and AuAl₂, and in an earlier test by 38 in VN."}, "notes": ["The spectrum is that of independent particles, without local fields or spin–orbit coupling. The free electrons' damping isn't calculated, but taken as 0.1 eV. The transitions between bands are smeared by 0.1 eV, and their lifetimes, which would smooth peaks and dips, are left out.", "A reflectance is a flat surface's at normal incidence, and the colour is that of its mirror reflection in daylight. They and ε are means over polarisations. The film is free-standing and has that mean ε, and the sunlight is AM1.5G. The sphere is far smaller than the wavelength, and a value for a range is a mean over photon energy.", "The lowest plasmon is taken as the first energy at which ε₁ rises through zero with an ε₂ under 2, or under 5 if that zero is sharp. The strongest peak of energy loss can lie far higher."], "structure": {"cell": {"a": 5.809, "b": 9.833, "c": 14.384}, "sites": [["Ba", "8i", 0, 0, 0.3477], ["Ni", "4a", 0, 0, 0], ["Ni", "8e", 0.25, 0.25, 0], ["As", "16m", 0, 0.1651, 0.1141]], "relaxed_in": "r²SCAN", "starting_structure": "a calculated one from the Alexandria database"}, "values": {"unscreened_plasma_energy_of_free_electrons_eV": 2.33, "least_unscreened_plasma_energy_over_polarisations_eV": 0.5, "polarisation_of_plasmon_and_onset": "along b", "lowest_plasmon_eV": 0.81, "interband_onset_eV": null, "width_of_clear_window_above_plasmon_eV": 0.0, "reflectance_percent": {"450 nm": 44, "550 nm": 42, "633 nm": 42, "650 nm": 42}, "permittivity_at_633_nm": {"ε1": 10, "ε2": 13}, "interband_ε2": {"0.5 eV": 4.2, "0.75 eV": 2.2, "1 eV": 2.4, "1.25 eV": 3.9, "1.5 eV": 8.7, "2 eV": 13, "3 eV": 11, "5 eV": 8.6}, "colour_CIELAB": {"L*": 71, "a*": -1, "b*": -2, "C*": 2}, "sunlight_absorbed_by_an_opaque_piece_percent": 60, "daylight_through_a_10_nm_film_percent": 31, "width_of_hyperbolic_range_eV": 0.41, "absorption_of_a_small_sphere_in_water_um2_per_um3": {"400 to 700 nm": 13, "700 to 1350 nm": 2.6}, "mean_interband_ε2_from_800_to_2500_nm": 3.8}, "ground_state": {"method": "r²SCAN", "program": "dft", "energy_above_hull_meV_per_atom": 77, "magnetic_order": "none"}, "notes_on_the_results": {"notes": ["The free electrons' plasma energy is 2.33 eV (2.6 along a, 3.0 along b and 0.5 along c). The plasmon is given for light polarised along b, where the crystal conducts best. With the transitions between bands, the lowest plasmon lies at 0.81 eV, where that polarisation's ε₁ rises through zero and ε₂, with the free electrons' part, is 3.5. With such a loss a zero counts only if its width is under a fifth of its energy, and this one's width is 0.15 eV, which depends on the assumed damping. By axis, the lowest plasmons are: none under 8 eV (a zero at 0.77 eV is too damped) along a, 0.81 eV along b and none under 8 eV along c.", "Up to 8 eV, the mean ε₂ of the transitions between bands has local peaks of 16 at 2.5 eV and 9.1 at 5.2 eV. For light polarised along b, the ε₂ of the transitions between bands is already over 1 at 0.3 eV, the lowest energy that is looked at, so no onset is given. It is over 1 at the plasmon, so no clear window, in which it would stay under 1, opens there.", "At 633 nm, by axis, ε is 12 + 17i along a, 5.8 + 15i along b and 13 + 6.4i along c. Depending on the polarisation, it reflects 46% along a, 44% along b and 35% along c, a contrast of 11 points.", "Between 0.5 and 5 eV, a small sphere of it in water absorbs with its most prominent peak at 0.75 eV, where its cross-section for each volume is 11 μm² per μm³ and ε is −3.0 + 4.3i for the polarisation that absorbs most. By 5 eV that cross-section has risen further, to 46. The sphere's plasmon needs ε₁ near −3.5 and a small ε₂.", "From 0.3 eV, the lowest energy that is looked at, to 0.71 eV the crystal is hyperbolic: ε₁ is negative for one polarisation and positive for another, and in both larger in size than ε₂. The loss matters least at 0.40 eV, where ε is −34 + 19i along a, −44 + 19i along b and 11 + 3.5i along c. Its upper end is set by the negative ε₁, and just beyond it ε is −4.7 + 4.8i along b."]}, "run_times": {"this_property": ["r²SCAN single point with independent-particle optics (9 atoms, 300 k-points, 150-point k-mesh for the optics, 151 bands, k·p interpolation between the k-points): 5.8 min on 4 vCPUs (Intel Xeon)."]}}